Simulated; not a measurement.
{"formula": "Cs2Hg2UCl6", "space_group": "C2/m", "property": "effective masses", "method": {"name": "r²SCAN+rVV10 without spin–orbit coupling or phonons, as the bare bands' conductivity masses, averaged over each edge's carriers at 300 K", "program": "The DFT code and BoltzTraP2 26.3.1"}, "notes": ["A carrier's mass is the harmonic mean over directions.", "The distance to the next band is the least at one k-point, among the states within 0.1 eV of the edge.", "A density-of-states mass is that of one band with both spins which would hold as many carriers.", "The moments are held in their order, which a real crystal may have lost at 300 K. Another order, even of nearly the same energy, can halve or double a heavy mass.", "Values are capped at 50 mₑ. A heavier mass is only rough, and the interpolation's noise can make it far too light.", "In reality an actinide's 5f bands are much changed by spin–orbit coupling and by correlation, which are left out, so the figures for any edge that is made of them are only a rough guide.", "Coordinates of k are in the reciprocal axes of the conventional cell.", "The remaining notes are on the crystal's structure and ground state.", "A partly filled 5f shell has several states in r²SCAN, and a calculation can end in one that is up to 0.1 eV per atom above the lowest, with another gap and another ranking of the magnetic orders.", "The ground state's moments on uranium are the spins alone, without the orbital moments that spin–orbit coupling brings. The real moments on uranium, and their order, may be quite different, or they may vanish.", "r²SCAN puts the filled 5f levels of uranium too high and the empty ones too low, so the real gap may be much wider than r²SCAN's, as it was by 1.5 to 2 eV in our tests of three dioxides.", "With spin–orbit coupling a gap in r²SCAN+rVV10 is usually too narrow, so it needn't be nearer the real one than the gap without.", "r²SCAN+rVV10 can choose the wrong magnetic order, or give one to a crystal that really has none."], "caution": "Some of these results are doubtful; see the notes after them.", "values": {"electron_mass_mₑ": 49, "electron_masses_by_direction_mₑ": {"at 9° from [101]": 25, "at 9° from [10−1]": "over 50", "along b": "over 50"}, "electron_density_of_states_mass_mₑ": 9.7, "effective_density_of_conduction_states_at_300_K_per_cm3": 7.6e+20, "conduction_bottom_at": "zone-boundary point k = (0, 1, 0.5)", "distance_to_the_next_conduction_band_of_its_spin_eV": 0.05, "distance_to_the_conduction_bottom_of_the_other_spin_eV": 0.76, "hole_mass_mₑ": "over 50", "hole_masses_by_direction_mₑ": {"along b": "over 50", "at 12° from c": "over 50", "at 12° from the normal to the bc plane": "over 50"}, "hole_density_of_states_mass_mₑ": 20, "effective_density_of_valence_states_at_300_K_per_cm3": 2.2e+21, "valence_top_at": "zone-boundary point k = (0, 1, 0.5)", "distance_to_the_next_valence_band_of_its_spin_eV": 0.01, "distance_to_the_valence_top_of_the_other_spin_eV": 0.82}, "structure": {"cell": {"a": 8.57, "b": 15.717, "c": 6.543, "beta": 121.52}, "sites": [["Cs", "4g", 0, 0.3328, 0], ["Hg", "4h", 0, 0.1975, 0.5], ["U", "2a", 0, 0, 0], ["Cl", "4i", 0.19, 0, 0.7845], ["Cl", "8j", 0.2329, 0.1199, 0.2655]], "relaxed_in": "r²SCAN+rVV10", "starting_structure": "a calculated one from the Alexandria database"}, "ground_state": {"method": "r²SCAN+rVV10", "program": "dft", "energy_above_hull_meV_per_atom": 137, "magnetic_order": "ferromagnetic", "kind_of_order_is_decided_in_this_method": false}, "notes_on_the_results": {"notes": ["Electrons, whose edge lies at the zone-boundary point k = (0, 1, 0.5): 24.8 mₑ at 9° from [101], 80 at 9° from [10−1] and 120 along b, with a harmonic mean of 48.9. Their density-of-states mass, that of one band with both spins which would hold as many carriers as all their valleys do, is 9.72 mₑ. At the edge's own wavevector, the next band of its spin lies 0.11 eV higher. Among the states within 0.1 eV of the edge, that vertical distance falls to about 0.05 eV. The other spin's edge lies about 0.76 eV higher.", "Holes, whose edge lies at the zone-boundary point k = (0, 1, 0.5): 240 mₑ along b, 260 at 12° from c and 410 at 12° from the normal to the bc plane, with a harmonic mean of 280. Their density-of-states mass, that of one band with both spins which would hold as many carriers as all their valleys do, is 19.8 mₑ. At the edge's own wavevector, the next band of its spin lies 0.03 eV lower. Among the states within 0.1 eV of the edge, that vertical distance falls to about 0.01 eV. The other spin's edge lies about 0.82 eV lower.", "HSE06 puts the conduction bottom at zone-boundary point k = (0, 0, 0.5), so the electrons' masses may differ from these.", "HSE06 puts the valence top at Γ, so the holes' masses may differ from these.", "The gap of these bands, 1.18 eV, is well under HSE06's, 2.96, so their edges may be other states than the real ones, or have other shapes.", "The remaining notes are on the crystal's structure and ground state.", "The crystal's relaxation moved far from the starting structure.", "The crystal's strongest bonds, judged by their lengths, formed layers before its relaxation, and now form a three-dimensional network.", "The magnetic order is undecided, since the lowest states are too close to rank with confidence."], "on_the_method": {"known_error": "We have no test on magnets or on bands as narrow as its electrons' and holes', whose masses depend strongly on the functional, and whose real carriers often hop as small polarons."}}, "run_times": {"this_property": ["r²SCAN+rVV10 single point with band energies, 4 runs (11 atoms, 120 k-points, spin-polarised): from 42 s (bands at 54 k-points) to 2.0 min (bands at 320 k-points) on 16 vCPUs (Intel Xeon), summing to 5.1 min.", "BoltzTraP2, band interpolation and Boltzmann transport (11 atoms, 5 bands, 59 irreducible k-points): 4 s on 4 vCPUs (AMD EPYC).", "Together these used 82 vCPU-minutes."]}}